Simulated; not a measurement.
{"formula": "LaMoF6", "space_group": "C2/m", "property": "magnetic ground state among collinear orders", "method": {"name": "r²SCAN+U (U = 2.7 eV on Mo)", "program": "dft", "known_error": "On oxides and halides with a U in our tests, it told rightly whether a magnet has a net moment or is an antiferromagnet in 158 of 184, missed measured ordered moments by 0.3 μB on average, and gave an order to 10 of 11 that really have none. Its competing phases and elements may have used any of our builds. Put on one zero, their energies agreed within 0.13 meV per atom in nine of ten, but about one magnetic run in fifty ended in another state."}, "notes": ["The moments are spins alone, and a site's is that within a sphere whose radius is about 0.4 of its atom's shortest bond. That holds only a third to three quarters of a 4d or 5d ion's spin.", "A label such as F1 counts that element's sites, in the structure's order.", "The gap in r²SCAN+U may be too narrow, but a U on Mo or W can also open a gap in a crystal that is really a metal."], "caution": "Some of these results are doubtful; see the notes after them.", "values": {"magnetic_order": "ferromagnetic", "kind_of_order_is_decided_in_this_method": false, "net_moment_μB_per_formula_unit": 3.0, "magnetisation_T": 0.31, "site_moments_μB": {"Mo": 1.71, "F1": 0.03}, "list_of_orders": [{"order": "parallel spins", "energy_meV_per_magnetic_atom": 0}, {"order": "spins opposed in none of the Mo–Mo pairs at 4.62 Å, all at 5.65 Å and none at 6.40 Å", "energy_meV_per_magnetic_atom": 0.1}, {"order": "spins opposed in half of the Mo–Mo pairs at 4.62 Å, none at 5.65 Å and none at 6.40 Å", "energy_meV_per_magnetic_atom": 0.2}, {"order": "spins opposed in half of the Mo–Mo pairs at 4.62 Å, none at 5.65 Å and all at 6.40 Å", "energy_meV_per_magnetic_atom": 0.2}, {"order": "spins opposed in all of the Mo–Mo pairs at 4.62 Å, none at 5.65 Å and none at 6.40 Å", "energy_meV_per_magnetic_atom": 0.3}]}, "structure": {"cell": {"a": 6.661, "b": 6.4, "c": 5.652, "beta": 108.71}, "sites": [["La", "2a", 0, 0, 0], ["Mo", "2d", 0, 0.5, 0.5], ["F", "4i", 0.1828, 0, 0.4461], ["F", "8j", 0.1058, 0.2994, 0.8031]], "relaxed_in": "r²SCAN+U (U = 2.7 eV on Mo)", "starting_structure": "a calculated one from the Alexandria database"}, "ground_state": {"method": "r²SCAN+U", "program": "dft", "energy_above_hull_meV_per_atom": 89}, "notes_on_the_results": {"notes": ["By their coarse meshes of k-points, the list's energies can be several meV off.", "The lowest orders that were compared lie within 1 meV per magnetic atom of each other, so in this method the crystal would order only below about 10 K, if at all, unless other pairs of spins couple more strongly.", "The magnetic order is undecided, since the lowest states are too close to rank with confidence. One of them has opposed spins and no net moment, and the values are for another.", "This is the lowest state found from 12 collinear starts. The list's distances and energies, per Mo, are from rougher runs with fewer k-points, on the structure relaxed from parallel spins. With the full k-points, and relaxed only where that promised a gain, the best other state lies 0.1 meV per Mo higher. In the rougher runs, an opposed order at +0.2 meV per Mo has a gap in r²SCAN+U that is 0.13 eV wider than parallel spins'. The list leaves out further states, from +0.3 up."]}}